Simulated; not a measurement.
{"step": "Pt(CH3)2(Cp)* → Pt(CH3)2* + (Cp)*", "abbreviations": {"Cp": "cyclopentadienyl, C5H5"}, "face": "Pt(111)", "about": "Part of a network of reactions for the thermal atomic layer deposition of Pt on itself. The slab was cut from the crystal at rev-vdW-DF2's lattice (a = 3.954 Å), and is 6.8 Å thick, with its lowest 50% of atoms held. In rev-vdW-DF2's tests of this slab with Cl, CO and an adatom, a finer k-mesh than the energies' moved an energy of adsorption by up to 0.02 eV (1.5%), a wider cell (where the site was the same) by 0.03 eV (1.7%), and more held layers by 0.04 eV (2.7%), where the percentages are of those energies' mean size.", "method": "Plane-wave PAW DFT in our DFT code. rev-vdW-DF2 made the structures and vibrations, from starts that learned potentials proposed, and r²SCAN+rVV10, optB88-vdW and RPBE are single points on those structures. optB88-vdW is close kin to rev-vdW-DF2, so their agreement shows little, and RPBE has no dispersion, so it binds large fragments too weakly. A star marks what is adsorbed. Each fragment is alone in its cell on a clean face, where a film that grows is crowded and rough. Energies are electronic, with no zero-point energy unless they say so. The slab is Pt76, with its lowest 38 atoms held, in a cell of 1.29 nm² by 25 Å, with a dipole correction. Its k-mesh is 2×2 shifted for structures and 3×3 shifted for energies, which are extrapolated from a Gaussian smearing of 0.2 eV. Each energy had a search for lower electronic states. rev-vdW-DF2's also tested for a magnet, and the other methods have spin only where it found one. Wavenumbers are with the slab held still, so by the reduced mass the stretch of a bond to one of its atoms is too low, by up to about half where that atom is much the lighter. Reactants and products are each at their lowest found, and apart, from runs that aren't among those timed here. Atoms count as bonded within 1.22 times the sum of their covalent radii plus 0.1 Å, and hollows of different stacking aren't told apart.", "search": "The learned potential PET-MAD began 32 scans, and refined the lowest, which it also tried at 24 other places. Another learned potential climbed from 32 copies of the lowest tops. DFT tried 1 of the lowest paths, and a lower one may exist. Moves between sites and conformers are taken to be faster than the step. One calculator jumped between all these structures, which is the likely cause of any warning on its trajectory's energy.", "known_errors": ["Against 15 barriers of small molecules on Ru, Rh, Ir and NiAl, derived from measurements (three are those of functionals that match molecular beams, one of them RPBE), the mean absolute error was 0.41 eV (46% of the mean size) in rev-vdW-DF2, 0.50 (55%) in r²SCAN+rVV10, 0.35 (39%) in optB88-vdW and 0.16 (18%) in RPBE. On average rev-vdW-DF2 put the 7 from the gas 0.56 eV (77%) too low, the 5 splittings on the surface 0.29 eV (31%) too low and the 3 recombinations 0.28 eV (22%) too high. In rev-vdW-DF2, 29 differences between them of over 0.2 eV (0.87 on average) were 58% off, and 86% had the right sign. So rev-vdW-DF2 missed our pass mark (0.2 eV and 25%, with differences under 50% off and 85% right in sign). RPBE met it. Trends between faces are barely tested. No measured case had a halogen, a precursor or a large ligand, or was on Mo or a silicide.", "In all 26 whole reactions that were checked against tabulated enthalpies (of metal halides, carbonyls and RuO₄), all four methods put the way from the gaseous precursor to the film too far uphill, by a mean 1.6 to 1.9 eV a molecule (47% to 57% of the mean size). Their spread doesn't show this error, and how it's shared among the steps is unknown.", "A random 162 steps were searched again on PET-MAD alone, about three times as hard and from another seed. In rev-vdW-DF2 its top was over 0.1 eV lower (about 14% of a typical barrier) in 24, and that much higher in 11. Only 10 of the lower ones were converged saddles that lead to the products, and those were at most 0.5 eV lower.", "As a test of the program alone, VASP made r²SCAN+rVV10 single points on the same structures for 1099 steps of smaller fragments without spin. Its barriers differed from our DFT code's by a mean 0.004 eV (0.6% of their mean size), and by at most 0.03."], "outcome": "The top is a saddle that was converged on DFT's forces, with a negative curvature along its mode. DFT relaxations from its two sides gave the structures before and after it. Those could stop at 0.05 eV/Å, so either may be a shelf and no true minimum.", "top_above_the_reactants_eV": {"rev-vdW-DF2": 0.41, "r²SCAN+rVV10": 0.49, "optB88-vdW": 0.33, "RPBE": 0.35, "range": "0.16 eV, 41% of their mean size (0.16 eV without RPBE)"}, "reaction_energy_eV": {"rev-vdW-DF2": -0.4, "r²SCAN+rVV10": -0.44, "optB88-vdW": -0.38, "RPBE": -0.53, "range": "0.15 eV, 34% of their mean size (0.06 eV without RPBE)", "signs": "agree"}, "rates": {"about": "By transition-state theory, at kT/h over the highest in free energy of the top and the two sides, with no tunnelling, diffusion or count of equivalent paths. Where two fragments meet, a constant is per site, and is to be multiplied by both coverages. The adsorbate's atoms vibrate harmonically on a rigid slab, with imaginary modes and those under 50 cm⁻¹ raised to that, which understates the entropy of what is loosely bound.", "°C": [200, 300, 400], "forward": {"rev-vdW-DF2_zero_point_change_to_the_top_eV": -0.07, "rev-vdW-DF2_prefactor_over_the_top_at_300_°C_per_s": "2.3e+13", "log10_rate_constant_per_s": {"rev-vdW-DF2": [9.6, 10.4, 10.9], "r²SCAN+rVV10": [8.8, 9.6, 10.3], "optB88-vdW": [10.5, 11.1, 11.5], "RPBE": [10.3, 10.9, 11.3], "range": [1.7, 1.5, 1.2], "range_without_RPBE": [1.7, 1.5, 1.2]}}, "backward": {"rev-vdW-DF2_zero_point_change_to_the_top_eV": -0.03, "rev-vdW-DF2_prefactor_over_the_top_at_300_°C_per_s": "2.0e+12", "log10_rate_constant_per_s": {"rev-vdW-DF2": [4.0, 5.5, 6.5], "r²SCAN+rVV10": [2.7, 4.4, 5.6], "optB88-vdW": [5.1, 6.4, 7.3], "RPBE": [3.3, 4.9, 6.0], "range": [2.4, 2.0, 1.7], "range_without_RPBE": [2.4, 2.0, 1.7]}}}, "in_rev-vdW-DF2": {"apart": {"Pt(CH3)2(Cp)*": "Pt to 3 Pt; C to 1 Pt (×4)", "Pt(CH3)2*": "Pt to 3 Pt", "(Cp)*": "C to 1 Pt (×5)"}, "along_the_path": {"before": {"eV_against_the_top_on_the_structures_mesh": -0.39, "parting_Pt1–C16_Å": 2.05, "bonded": "Pt to 3 Pt; C to 1 Pt (×4)"}, "top": {"eV_against_the_top_on_the_structures_mesh": 0.0, "parting_Pt1–C16_Å": 2.41, "bonded": "Pt to 3 Pt; C to 1 Pt (×3)"}, "after": {"eV_against_the_top_on_the_structures_mesh": -0.56, "parting_Pt1–C16_Å": 3.37, "bonded": "Pt to 3 Pt; C to 1 Pt (×5)"}}, "at_the_top": {"bonds_to_the_slab_Å": {"Pt1–Pt(s)": [2.61, 2.66, 2.75], "C10–Pt(s)": [2.13], "C12–Pt(s)": [2.17], "C18–Pt(s)": [2.12]}, "own_bonds_Å": {"Pt1–C2": 2.08, "Pt1–C6": 2.06, "C10–C12": 1.5, "C12–C14": 1.44, "Pt1–C16": 2.41, "C14–C16": 1.41, "C10–C18": 1.51, "C16–C18": 1.49}, "bader_charge_e": 0.25, "bader_charges_e": {"Pt1": 0.25, "C2": -0.1, "C6": -0.09, "C10": -0.05, "C12": -0.05, "C14": -0.02, "C16": -0.07, "C18": -0.04}, "work_function_eV": {"clean": 5.95, "with_it": 4.86}, "d_band_centre_of_the_bonded_atoms_when_clean_eV": -2.18, "largest_move_of_a_slab_atom_Å": 0.21, "wavenumbers_cm-1": "92i 57 59 89 91 106 115 123 124 137 170 204 225 347 383 495 514 546 570 606 737 747 760 773 789 791 811 857 889 906 912 948 992 1022 1037 1165 1174 1192 1223 1258 1317 1373 1384 1390 1398 1405 2913 2924 2943 3003 3017 3020 3024 3031 3036 3044 3115", "structure_Å": "Pt1 0.00 0.00 2.09; C2 0.52 -1.61 3.31; H3 -0.23 -2.39 3.14; H4 1.51 -1.96 2.98; H5 0.55 -1.31 4.37; C6 0.86 1.19 3.53; H7 0.34 1.09 4.50; H8 0.77 2.22 3.15; H9 1.92 0.93 3.64; C10 -4.54 0.64 2.06; H11 -5.41 0.46 2.71; C12 -3.86 1.97 2.19; H13 -4.43 2.85 2.48; C14 -2.55 1.74 2.76; H15 -1.91 2.54 3.13; C16 -2.27 0.36 2.82; H17 -1.71 -0.08 3.66; C18 -3.41 -0.36 2.18; H19 -3.65 -1.35 2.58; Pt(s) -0.85 1.17 -0.08; Pt(s) 1.77 0.01 0.09; Pt(s) -0.49 -1.71 0.00; Pt(s) -5.54 0.55 0.18; Pt(s) -3.38 2.33 0.10; Pt(s) -3.03 -0.64 0.11"}}, "doubts": ["Some of these results are doubtful; see the notes after them."], "notes_on_the_results": {"doubts": ["Pt(CH3)2(Cp)* has a ring that lies on the slab, and holds its Pt by only one carbon, so it's well on the way to splitting."]}, "run_times": ["a search for a fragment's poses with the learned potential PET-MAD (95 atoms): 1,096 s on 16 vCPUs (AMD EPYC).", "a search for a step's saddles with the learned potential PET-MAD (95 atoms): 1,048 s on 16 vCPUs (Intel Xeon).", "rev-vdW-DF2 search for a saddle and its ends in our DFT code, with the learned potential PET-MAD choosing the steps (95 atoms): 1,013 s on 16 vCPUs (AMD EPYC).", "rev-vdW-DF2 relaxation of a slab in our DFT code (76 atoms): 85 s on 16 vCPUs (Intel Xeon).", "rev-vdW-DF2 single point on a slab in our DFT code, with a search for lower electronic states, 3 runs (76 to 95 atoms): 26 to 537 s each on 16 vCPUs (AMD EPYC).", "r²SCAN+rVV10 single point on a slab in our DFT code, with a search for lower electronic states, 2 runs (76 to 95 atoms): 201 to 499 s each on 16 vCPUs (AMD EPYC).", "optB88-vdW single point on a slab in our DFT code, with a search for lower electronic states, 2 runs (76 to 95 atoms): 80 to 106 s each on 16 vCPUs (AMD EPYC).", "RPBE single point on a slab in our DFT code, with a search for lower electronic states, 2 runs (76 to 95 atoms): 77 to 88 s each on 16 vCPUs (AMD EPYC, Intel Xeon).", "searches for saddles and their ends with a learned potential, and not DFT (95 atoms): 41 s on one shared H100.", "rev-vdW-DF2 force constants of an adsorbate by finite differences in our DFT code, 4 runs (95 atoms): 619 to 850 s each on 16 vCPUs (AMD EPYC)."]}